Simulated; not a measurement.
{"material": "monolayer SnSe₂ on CoSi₂(110)", "family": "contacts to monolayer semiconductors", "design": {"channel": "SnSe2", "contact": "CoSi2", "face": "(110)"}, "system": "monolayer SnSe₂ on CoSi₂(110)", "channel": "SnSe₂", "contact": "CoSi₂", "contact_structure": "fluorite", "contact_face": "(110)", "method": "One unstrained sheet on a slab of the contact, relaxed in r²SCAN+rVV10 by our DFT code, with 0.1 eV of Gaussian smearing, from a structure that the learned potential PET-MAD had chosen and relaxed. The free sheet's HSE06 band edges, with spin–orbit shifts from r²SCAN in VASP, are placed by the electrostatic potential at the sheet's innermost atoms. The values are the cells' weighted mean.", "check_against_measurements": {"summary": "Against published spectra of 18 monolayers on clean conductors (such as those of Bruix et al.), hole barriers were 0.20 eV off (root mean square, and 0.64 at worst), and the change from one channel to another 0.13 eV off, while three monolayer transistors' electron barriers (Xing et al. and Liu et al.) were 0.16 to 0.63 eV under the calculated ones. The change from one contact to another is much less sure: in those spectra it was 0.23 eV off, no better than predicting no change (0.20), and in devices, mostly of thicker flakes that were calculated as one sheet, it was 0.34 eV off against 0.42, a gain that rests on one laboratory's series, with only 5 of 14 large calculated changes measured at half their size or more. One more measured contact gave no result, as its relaxation didn't settle. A later comparison, with one spectrum each of MoSSe, WSSe, PtTe₂, phosphorene, arsenene and PbI₂ (such as that of Sakano et al.), was worse: their hole barriers were 0.38 eV off (0.73 for phosphorene), and a change of channel 0.41 eV, against 0.73 for predicting none. Beyond those, only the dichalcogenides of Mo and W, PtSe₂, InSe and GaSe were compared. The other properties, the metallic compounds and most of the other contacts weren't.", "properties": {"electron barrier": {"bar": "missed, with an error of 0.23 eV in a change of contact in spectra, against 0.20 for predicting no change, though it met the bar in devices and, over all the spectra, for a change of channel", "least_change_taken_as_resolved": "0.45 eV"}, "hole barrier": {"bar": "missed, with an error of 0.23 eV in a change of contact in spectra, against 0.20 for predicting no change, though it met the bar in devices and, over all the spectra, for a change of channel", "least_change_taken_as_resolved": "0.45 eV"}}, "failed": {"a barrier's change between two contacts, against spectra": "an error in a change of 0.23 eV, against a bar of 0.40 and 0.20 for predicting no change, though it beat that against devices"}}, "limits": "This is an ideal, clean and static contact to an undoped sheet, unlike a metal that is evaporated straight onto one. The free sheet's edges are moved rigidly, which leaves out the contact's screening of the gap and the mixing of their states. Barriers read from transistors can be far lower. Only pure Fe, Co and Ni have spin, and no charge density wave is looked for, though a contact's free top layer can relax into one. The sheet can shift one thin slab's work function by up to about 0.3 eV.", "caution": "Some of these results are doubtful; see the notes after them.", "definitions": "The electron barrier is the sheet's conduction edge less the Fermi level, and the hole barrier the Fermi level less its valence edge. The spacing is between the two facing planes of atoms. The work of separation parts the two without letting either relax.", "free_sheet": {"structure": "1T", "lattice_A": [3.816, 3.816], "ionisation_energy_eV": 6.482, "electron_affinity_eV": 5.047}, "values": {"electron_barrier_eV": 0.316, "hole_barrier_eV": 1.119, "work_function_of_slab_underside_eV": 5.038, "vacuum_level_change_on_adding_sheet_eV": 0.37, "rigid_work_of_separation_J_per_m2": 3.431, "spacing_between_outer_planes_A": 1.935}, "cells": [{"contact_thickness": "5 planes", "contact_strains": [0.017, -0.0036], "area_A2": 100.9, "weight": 0.5, "values": {"electron_barrier_eV": 0.29, "hole_barrier_eV": 1.145, "work_function_of_slab_underside_eV": 5.06, "vacuum_level_change_on_adding_sheet_eV": 0.332, "rigid_work_of_separation_J_per_m2": 3.315, "spacing_between_outer_planes_A": 1.941}, "largest_force_eV_per_A": 0.038, "structure_from_learned_potential": {"cell_A": [[3.816, 0.0, 0.0], [0.0, 26.439, 0.0], [0.0, 0.0, 28.66]], "symbols": ["Sn", "Se", "Se", "Sn", "Se", "Se", "Sn", "Se", "Se", "Sn", "Se", "Se", "Sn", "Se", "Se", "Sn", "Se", "Se", "Sn", "Se", "Se", "Sn", "Se", "Se", "Si", "Si", "Si", "Si", "Si", "Co", "Co", "Co", "Co", "Co", "Si", "Si", "Si", "Si", "Si", "Si", "Si", "Si", "Si", "Si", "Co", "Co", "Co", "Co", "Co", "Si", "Si", "Si", "Si", "Si", "Si", "Si", "Si", "Si", "Si", "Co", "Co", "Co", "Co", "Co", "Si", "Si", "Si", "Si", "Si", "Si", "Si", "Si", "Si", "Si", "Co", "Co", "Co", "Co", "Co", "Si", "Si", "Si", "Si", "Si", "Si", "Si", "Si", "Si", "Si", "Co", "Co", "Co", "Co", "Co", "Si", "Si", "Si", "Si", "Si"], "positions_A": [[2.634, 17.264, 19.287], [2.759, 18.752, 21.66], [4.784, 17.904, 16.152], [4.682, 19.977, 20.23], [4.792, 22.414, 21.42], [6.232, 21.211, 16.305], [2.894, 22.852, 19.545], [2.944, 25.499, 20.035], [5.124, 24.064, 16.456], [4.835, 26.332, 18.328], [4.916, 28.587, 19.911], [7.133, 27.845, 16.322], [2.996, 30.022, 18.683], [2.729, 31.982, 20.686], [5.189, 31.695, 16.302], [4.625, 33.154, 19.192], [4.652, 35.667, 20.261], [6.284, 34.449, 16.395], [2.757, 36.528, 18.537], [2.522, 38.909, 19.798], [4.542, 38.152, 16.288], [4.371, 40.205, 18.384], [4.512, 42.058, 20.299], [6.256, 41.433, 16.825], [-0.079, 21.118, 14.464], [0.356, 15.957, 14.547], [-0.026, 10.494, 14.386], [0.011, 5.217, 14.431], [-0.039, -0.036, 14.431], [1.863, 9.192, 14.484], [1.962, 3.99, 14.454], [1.922, 25.081, 14.463], [1.77, 19.775, 14.53], [2.225, 14.635, 14.564], [0.271, 13.283, 14.487], [-0.011, 7.993, 14.439], [0.017, 2.715, 14.4], [-0.009, 23.901, 14.457], [-0.138, 18.625, 14.327], [1.908, 23.795, 12.611], [1.908, 18.508, 12.611], [1.908, 13.22, 12.611], [1.908, 7.932, 12.611], [1.908, 2.644, 12.611], [0.0, 11.898, 12.678], [0.0, 6.61, 12.678], [0.0, 1.322, 12.678], [0.0, 22.473, 12.678], [0.0, 17.186, 12.678], [1.908, 15.864, 12.611], [1.908, 10.576, 12.611], [1.908, 5.288, 12.611], [1.908, 0.0, 12.611], [1.908, 21.151, 12.611], [0.0, 0.0, 10.768], [0.0, 21.151, 10.768], [0.0, 15.864, 10.768], [0.0, 10.576, 10.768], [0.0, 5.288, 10.768], [1.908, 14.542, 10.73], [1.908, 9.254, 10.73], [1.908, 3.966, 10.73], [1.908, 25.117, 10.73], [1.908, 19.83, 10.73], [0.0, 18.508, 10.768], [0.0, 13.22, 10.768], [0.0, 7.932, 10.768], [0.0, 2.644, 10.768], [0.0, 23.795, 10.768], [1.908, 2.644, 8.838], [1.908, 23.795, 8.838], [1.908, 18.508, 8.838], [1.908, 13.22, 8.838], [1.908, 7.932, 8.838], [0.0, 17.186, 8.909], [0.0, 11.898, 8.909], [0.0, 6.61, 8.909], [0.0, 1.322, 8.909], [0.0, 22.473, 8.909], [1.908, 21.151, 8.838], [1.908, 15.864, 8.838], [1.908, 10.576, 8.838], [1.908, 5.288, 8.838], [1.908, 0.0, 8.838], [0.0, 5.288, 7.052], [0.0, 0.0, 7.052], [0.0, 21.151, 7.052], [0.0, 15.864, 7.052], [0.0, 10.576, 7.052], [1.908, 19.83, 7.0], [1.908, 14.542, 7.0], [1.908, 9.254, 7.0], [1.908, 3.966, 7.0], [1.908, 25.117, 7.0], [0.0, 23.795, 7.052], [0.0, 18.508, 7.052], [0.0, 13.22, 7.052], [0.0, 7.932, 7.052], [0.0, 2.644, 7.052]]}, "structure_after_dft": {"cell_A": [[3.816, 0.0, 0.0], [0.0, 26.439, 0.0], [0.0, 0.0, 28.66]], "symbols": ["Sn", "Se", "Se", "Sn", "Se", "Se", "Sn", "Se", "Se", "Sn", "Se", "Se", "Sn", "Se", "Se", "Sn", "Se", "Se", "Sn", "Se", "Se", "Sn", "Se", "Se", "Si", "Si", "Si", "Si", "Si", "Co", "Co", "Co", "Co", "Co", "Si", "Si", "Si", "Si", "Si", "Si", "Si", "Si", "Si", "Si", "Co", "Co", "Co", "Co", "Co", "Si", "Si", "Si", "Si", "Si", "Si", "Si", "Si", "Si", "Si", "Co", "Co", "Co", "Co", "Co", "Si", "Si", "Si", "Si", "Si", "Si", "Si", "Si", "Si", "Si", "Co", "Co", "Co", "Co", "Co", "Si", "Si", "Si", "Si", "Si", "Si", "Si", "Si", "Si", "Si", "Co", "Co", "Co", "Co", "Co", "Si", "Si", "Si", "Si", "Si"], "positions_A": [[2.681, 17.31, 19.133], [2.82, 18.834, 21.489], [4.648, 17.757, 16.164], [4.735, 20.04, 20.035], [4.875, 22.396, 21.38], [6.218, 21.194, 16.339], [2.979, 22.954, 19.542], [3.012, 25.557, 20.236], [5.172, 24.014, 16.445], [4.906, 26.338, 18.495], [4.922, 28.685, 19.906], [7.198, 27.838, 16.286], [2.998, 30.001, 18.544], [2.603, 32.08, 20.397], [5.173, 31.661, 16.344], [4.495, 33.283, 18.925], [4.637, 35.746, 20.066], [6.304, 34.574, 16.434], [2.761, 36.676, 18.377], [2.563, 38.934, 19.825], [4.491, 38.107, 16.359], [4.413, 40.225, 18.413], [4.557, 42.139, 20.23], [6.25, 41.373, 16.843], [-0.072, 21.128, 14.492], [0.292, 15.946, 14.54], [-0.011, 10.491, 14.397], [-0.018, 5.216, 14.476], [-0.021, -0.05, 14.438], [1.876, 9.224, 14.469], [1.934, 3.993, 14.468], [1.929, 25.077, 14.475], [1.79, 19.83, 14.519], [2.149, 14.581, 14.553], [0.221, 13.268, 14.477], [-0.001, 8.021, 14.457], [-0.015, 2.732, 14.378], [-0.0, 23.904, 14.46], [-0.112, 18.653, 14.318], [1.908, 23.795, 12.622], [1.908, 18.508, 12.622], [1.908, 13.22, 12.622], [1.908, 7.932, 12.622], [1.908, 2.644, 12.622], [0.0, 11.898, 12.69], [0.0, 6.61, 12.69], [0.0, 1.322, 12.69], [0.0, 22.473, 12.69], [0.0, 17.186, 12.69], [1.908, 15.864, 12.622], [1.908, 10.576, 12.622], [1.908, 5.288, 12.622], [1.908, 0.0, 12.622], [1.908, 21.151, 12.622], [0.0, 0.0, 10.785], [0.0, 21.151, 10.785], [0.0, 15.864, 10.785], [0.0, 10.576, 10.785], [0.0, 5.288, 10.785], [1.908, 14.542, 10.751], [1.908, 9.254, 10.751], [1.908, 3.966, 10.751], [1.908, 25.117, 10.751], [1.908, 19.83, 10.751], [0.0, 18.508, 10.785], [0.0, 13.22, 10.785], [0.0, 7.932, 10.785], [0.0, 2.644, 10.785], [0.0, 23.795, 10.785], [1.908, 2.644, 8.87], [1.908, 23.795, 8.87], [1.908, 18.508, 8.87], [1.908, 13.22, 8.87], [1.908, 7.932, 8.87], [0.0, 17.186, 8.92], [0.0, 11.898, 8.92], [0.0, 6.61, 8.92], [0.0, 1.322, 8.92], [0.0, 22.473, 8.92], [1.908, 21.151, 8.87], [1.908, 15.864, 8.87], [1.908, 10.576, 8.87], [1.908, 5.288, 8.87], [1.908, 0.0, 8.87], [0.0, 5.288, 7.077], [0.0, 0.0, 7.077], [0.0, 21.151, 7.077], [0.0, 15.864, 7.077], [0.0, 10.576, 7.077], [1.908, 19.83, 7.008], [1.908, 14.542, 7.008], [1.908, 9.254, 7.008], [1.908, 3.966, 7.008], [1.908, 25.117, 7.008], [0.0, 23.795, 7.077], [0.0, 18.508, 7.077], [0.0, 13.22, 7.077], [0.0, 7.932, 7.077], [0.0, 2.644, 7.077]]}}, {"contact_thickness": "6 planes", "contact_strains": [0.017, -0.0036], "area_A2": 100.9, "weight": 0.5, "values": {"electron_barrier_eV": 0.341, "hole_barrier_eV": 1.094, "work_function_of_slab_underside_eV": 5.015, "vacuum_level_change_on_adding_sheet_eV": 0.407, "rigid_work_of_separation_J_per_m2": 3.547, "spacing_between_outer_planes_A": 1.929}, "largest_force_eV_per_A": 0.031, "structure_from_learned_potential": {"cell_A": [[3.816, 0.0, 0.0], [0.0, 26.439, 0.0], [0.0, 0.0, 30.854]], "symbols": ["Sn", "Se", "Se", "Sn", "Se", "Se", "Sn", "Se", "Se", "Sn", "Se", "Se", "Sn", "Se", "Se", "Sn", "Se", "Se", "Sn", "Se", "Se", "Sn", "Se", "Se", "Si", "Si", "Si", "Si", "Si", "Co", "Co", "Co", "Co", "Co", "Si", "Si", "Si", "Si", "Si", "Si", "Si", "Si", "Si", "Si", "Co", "Co", "Co", "Co", "Co", "Si", "Si", "Si", "Si", "Si", "Si", "Si", "Si", "Si", "Si", "Co", "Co", "Co", "Co", "Co", "Si", "Si", "Si", "Si", "Si", "Si", "Si", "Si", "Si", "Si", "Co", "Co", "Co", "Co", "Co", "Si", "Si", "Si", "Si", "Si", "Si", "Si", "Si", "Si", "Si", "Co", "Co", "Co", "Co", "Co", "Si", "Si", "Si", "Si", "Si", "Co", "Co", "Co", "Co", "Co", "Si", "Si", "Si", "Si", "Si", "Si", "Si", "Si", "Si", "Si"], "positions_A": [[2.412, 17.28, 21.233], [2.475, 18.722, 23.599], [4.794, 18.005, 18.067], [4.394, 20.069, 22.269], [4.483, 22.249, 23.854], [6.29, 21.282, 18.195], [2.582, 23.172, 22.185], [2.578, 25.605, 23.344], [5.264, 23.69, 18.182], [4.485, 26.368, 21.591], [4.466, 28.844, 22.654], [7.832, 27.839, 18.186], [2.547, 29.892, 21.055], [2.438, 32.161, 22.625], [5.247, 31.742, 18.166], [4.339, 33.18, 21.027], [4.427, 35.69, 22.091], [6.236, 34.47, 18.274], [2.541, 36.564, 20.382], [2.344, 38.926, 21.67], [4.43, 38.17, 18.174], [4.209, 40.241, 20.273], [4.298, 42.063, 22.219], [6.121, 41.468, 18.732], [-0.086, 21.096, 16.262], [0.263, 15.91, 16.362], [-0.041, 10.493, 16.259], [0.057, 5.228, 16.317], [0.089, -0.025, 16.342], [1.84, 9.186, 16.359], [2.018, 4.018, 16.332], [2.065, 25.024, 16.384], [1.775, 19.826, 16.468], [2.15, 14.642, 16.469], [0.192, 13.273, 16.348], [-0.033, 7.993, 16.307], [0.054, 2.697, 16.289], [0.114, 23.879, 16.272], [-0.138, 18.609, 16.224], [1.908, 23.795, 14.499], [1.908, 18.508, 14.499], [1.908, 13.22, 14.499], [1.908, 7.932, 14.499], [1.908, 2.644, 14.499], [0.0, 11.898, 14.537], [0.0, 6.61, 14.537], [0.0, 1.322, 14.537], [0.0, 22.473, 14.537], [0.0, 17.186, 14.537], [1.908, 15.864, 14.499], [1.908, 10.576, 14.499], [1.908, 5.288, 14.499], [1.908, 0.0, 14.499], [1.908, 21.151, 14.499], [0.0, 0.0, 12.616], [0.0, 21.151, 12.616], [0.0, 15.864, 12.616], [0.0, 10.576, 12.616], [0.0, 5.288, 12.616], [1.908, 14.542, 12.648], [1.908, 9.254, 12.648], [1.908, 3.966, 12.648], [1.908, 25.117, 12.648], [1.908, 19.83, 12.648], [0.0, 18.508, 12.616], [0.0, 13.22, 12.616], [0.0, 7.932, 12.616], [0.0, 2.644, 12.616], [0.0, 23.795, 12.616], [1.908, 2.644, 10.769], [1.908, 23.795, 10.769], [1.908, 18.508, 10.769], [1.908, 13.22, 10.769], [1.908, 7.932, 10.769], [0.0, 17.186, 10.724], [0.0, 11.898, 10.724], [0.0, 6.61, 10.724], [0.0, 1.322, 10.724], [0.0, 22.473, 10.724], [1.908, 21.151, 10.769], [1.908, 15.864, 10.769], [1.908, 10.576, 10.769], [1.908, 5.288, 10.769], [1.908, 0.0, 10.769], [0.0, 5.288, 8.838], [0.0, 0.0, 8.838], [0.0, 21.151, 8.838], [0.0, 15.864, 8.838], [0.0, 10.576, 8.838], [1.908, 19.83, 8.905], [1.908, 14.542, 8.905], [1.908, 9.254, 8.905], [1.908, 3.966, 8.905], [1.908, 25.117, 8.905], [0.0, 23.795, 8.838], [0.0, 18.508, 8.838], [0.0, 13.22, 8.838], [0.0, 7.932, 8.838], [0.0, 2.644, 8.838], [0.0, 22.473, 7.0], [0.0, 17.186, 7.0], [0.0, 11.898, 7.0], [0.0, 6.61, 7.0], [0.0, 1.322, 7.0], [1.908, 0.0, 7.052], [1.908, 21.151, 7.052], [1.908, 15.864, 7.052], [1.908, 10.576, 7.052], [1.908, 5.288, 7.052], [1.908, 7.932, 7.052], [1.908, 2.644, 7.052], [1.908, 23.795, 7.052], [1.908, 18.508, 7.052], [1.908, 13.22, 7.052]]}, "structure_after_dft": {"cell_A": [[3.816, 0.0, 0.0], [0.0, 26.439, 0.0], [0.0, 0.0, 30.854]], "symbols": ["Sn", "Se", "Se", "Sn", "Se", "Se", "Sn", "Se", "Se", "Sn", "Se", "Se", "Sn", "Se", "Se", "Sn", "Se", "Se", "Sn", "Se", "Se", "Sn", "Se", "Se", "Si", "Si", "Si", "Si", "Si", "Co", "Co", "Co", "Co", "Co", "Si", "Si", "Si", "Si", "Si", "Si", "Si", "Si", "Si", "Si", "Co", "Co", "Co", "Co", "Co", "Si", "Si", "Si", "Si", "Si", "Si", "Si", "Si", "Si", "Si", "Co", "Co", "Co", "Co", "Co", "Si", "Si", "Si", "Si", "Si", "Si", "Si", "Si", "Si", "Si", "Co", "Co", "Co", "Co", "Co", "Si", "Si", "Si", "Si", "Si", "Si", "Si", "Si", "Si", "Si", "Co", "Co", "Co", "Co", "Co", "Si", "Si", "Si", "Si", "Si", "Co", "Co", "Co", "Co", "Co", "Si", "Si", "Si", "Si", "Si", "Si", "Si", "Si", "Si", "Si"], "positions_A": [[2.516, 17.311, 21.045], [2.512, 18.843, 23.372], [4.684, 17.849, 18.062], [4.421, 20.142, 21.991], [4.438, 22.286, 23.642], [6.242, 21.253, 18.216], [2.532, 23.235, 21.988], [2.524, 25.635, 23.218], [5.213, 23.738, 18.21], [4.428, 26.397, 21.462], [4.396, 28.846, 22.611], [7.808, 27.841, 18.148], [2.475, 29.874, 20.997], [2.346, 32.176, 22.515], [5.264, 31.691, 18.194], [4.254, 33.153, 20.873], [4.499, 35.684, 21.87], [6.241, 34.585, 18.323], [2.631, 36.663, 20.224], [2.449, 38.91, 21.69], [4.408, 38.128, 18.252], [4.309, 40.232, 20.293], [4.407, 42.138, 22.132], [6.178, 41.389, 18.746], [-0.099, 21.098, 16.298], [0.263, 15.943, 16.399], [-0.026, 10.495, 16.273], [0.033, 5.228, 16.371], [0.061, -0.037, 16.318], [1.857, 9.215, 16.353], [1.991, 4.005, 16.346], [2.018, 25.046, 16.4], [1.772, 19.834, 16.449], [2.125, 14.593, 16.452], [0.183, 13.271, 16.341], [-0.022, 8.015, 16.333], [0.03, 2.722, 16.26], [0.068, 23.895, 16.295], [-0.135, 18.627, 16.213], [1.908, 23.795, 14.512], [1.908, 18.508, 14.512], [1.908, 13.22, 14.512], [1.908, 7.932, 14.512], [1.908, 2.644, 14.512], [0.0, 11.898, 14.555], [0.0, 6.61, 14.555], [0.0, 1.322, 14.555], [0.0, 22.473, 14.555], [0.0, 17.186, 14.555], [1.908, 15.864, 14.512], [1.908, 10.576, 14.512], [1.908, 5.288, 14.512], [1.908, 0.0, 14.512], [1.908, 21.151, 14.512], [0.0, 0.0, 12.646], [0.0, 21.151, 12.646], [0.0, 15.864, 12.646], [0.0, 10.576, 12.646], [0.0, 5.288, 12.646], [1.908, 14.542, 12.654], [1.908, 9.254, 12.654], [1.908, 3.966, 12.654], [1.908, 25.117, 12.654], [1.908, 19.83, 12.654], [0.0, 18.508, 12.646], [0.0, 13.22, 12.646], [0.0, 7.932, 12.646], [0.0, 2.644, 12.646], [0.0, 23.795, 12.646], [1.908, 2.644, 10.788], [1.908, 23.795, 10.788], [1.908, 18.508, 10.788], [1.908, 13.22, 10.788], [1.908, 7.932, 10.788], [0.0, 17.186, 10.766], [0.0, 11.898, 10.766], [0.0, 6.61, 10.766], [0.0, 1.322, 10.766], [0.0, 22.473, 10.766], [1.908, 21.151, 10.788], [1.908, 15.864, 10.788], [1.908, 10.576, 10.788], [1.908, 5.288, 10.788], [1.908, 0.0, 10.788], [0.0, 5.288, 8.883], [0.0, 0.0, 8.883], [0.0, 21.151, 8.883], [0.0, 15.864, 8.883], [0.0, 10.576, 8.883], [1.908, 19.83, 8.922], [1.908, 14.542, 8.922], [1.908, 9.254, 8.922], [1.908, 3.966, 8.922], [1.908, 25.117, 8.922], [0.0, 23.795, 8.883], [0.0, 18.508, 8.883], [0.0, 13.22, 8.883], [0.0, 7.932, 8.883], [0.0, 2.644, 8.883], [0.0, 22.473, 7.017], [0.0, 17.186, 7.017], [0.0, 11.898, 7.017], [0.0, 6.61, 7.017], [0.0, 1.322, 7.017], [1.908, 0.0, 7.09], [1.908, 21.151, 7.09], [1.908, 15.864, 7.09], [1.908, 10.576, 7.09], [1.908, 5.288, 7.09], [1.908, 7.932, 7.09], [1.908, 2.644, 7.09], [1.908, 23.795, 7.09], [1.908, 18.508, 7.09], [1.908, 13.22, 7.09]]}}], "notes_on_the_results": {"notes": ["in the first cell, the atoms of the sheet's lowest plane lie from 1.70 to 2.38 Å over the contact's top plane, and the barriers are means over places that differ by up to 0.54 eV", "in the second cell, the atoms of the sheet's lowest plane lie from 1.72 to 2.41 Å over the contact's top plane, and the barriers are means over places that differ by up to 0.46 eV", "a bond in the sheet has changed by over 10%, so the barriers only say where the free sheet's edges would lie"]}, "run_times": ["starting structure from the learned potential PET-MAD, 2 runs (99 to 114 atoms): 160 to 168 s each on 16 vCPUs (AMD EPYC).", "r²SCAN+rVV10 relaxation in our DFT code, 2 runs (99 to 114 atoms): 1,290 to 1,299 s each on 60 vCPUs (Intel Xeon).", "r²SCAN+rVV10 single point in our DFT code, 2 runs (99 to 114 atoms): 205 to 226 s each on 60 vCPUs (Intel Xeon).", "r²SCAN+rVV10 single points on the whole and its two parts in our DFT code, 2 runs (99 to 114 atoms): 349 to 874 s each on 60 vCPUs (Intel Xeon)."]}